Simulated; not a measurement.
{"formula": "SnSe", "space_group": "Fm-3m", "property": "lattice thermal conductivity", "of": {"temperature_K": 600}, "method": {"name": "the phonons' Boltzmann equation by relaxation times, with three-phonon and isotope scattering but none by electrons, and wave-like tunnelling between branches, on forces from r²SCAN+rVV10", "program": "The DFT code and phono3py 4.13, with our own scripts for the force constants", "known_error": "In our tests near 300 K, some in PBEsol, crystals that were too anharmonic for this method or had imaginary modes came out at 0.3 to 4 times the measured value."}, "notes": ["The supercells' electrons are smeared by 0.2 eV, which weakens any anomaly that comes from the Fermi surface.", "The values leave out spin–orbit coupling.", "The remaining notes are on the crystal's structure and ground state.", "A real form can lie above another if it is made at high pressure or temperature. DFT can also misrank two forms, as r²SCAN puts rutile above anatase, and hcp Co above bcc.", "The ground state's two gaps alone don't show whether spin–orbit coupling has inverted the bands."], "caution": "Some of these results are doubtful; see the notes after them.", "structure": {"cell": {"a": 5.982}, "sites": [["Sn", "4a", 0, 0, 0], ["Se", "4b", 0.5, 0.5, 0.5]], "relaxed_in": "r²SCAN+rVV10", "starting_structure": "a calculated one from the Materials Project"}, "values": {"conductivity_W_per_m_K": null}, "ground_state": {"method": "r²SCAN+rVV10", "program": "dft", "energy_above_hull_meV_per_atom": 40, "magnetic_order": "none"}, "notes_on_the_results": {"notes": ["The conductivity isn't settled, since the fitted force constants give imaginary phonons, among them one of 6i cm⁻¹ at Γ, with 60% of its kinetic energy on Se and 40% on Sn, which may be the fit's error or a real instability.", "With the imaginary modes simply left out, phono3py gives 0.96 W/(m K) at 600 K, as a mean over directions. That is by relaxation times and tunnelling, and without four-phonon scattering. It may be far off, and counts as no value. In our test in DFT, five real crystals with modes of up to 110i cm⁻¹ came out at 0.3 to 1.9 times their measured conductivities.", "In r²SCAN+rVV10 the crystal has no gap, or one of under 0.1 eV. Heat that electrons carry, which is most of a good metal's, is left out, and so is their scattering of phonons. In our test, InAs, InSb and black phosphorus, whose calculated gaps are under 0.1 eV, came within 13% of their measured conductivities. Cu, TiC and θ-TaN came within 15% of the lattice's part in published calculations that have that scattering, but W was 4 times as high. Al was about 2 to 3.5 times as high as published even without it. TiN, HfN, TaC and NbC, which were checked for their high values, were 4 to 9 times as high as published lattice parts.", "Its harmonic spectrum, by frozen waves, leaves it unsettled whether any mode is imaginary. The lowest came out at 35i cm⁻¹ at Γ. This metal's bands cross so steeply that the k-mesh of its ground state shows a gap. In our test on such a metal, KMo₃Se₃, a strongly imaginary mode vanished with three times the k-points along its chains.", "The remaining notes are on the crystal's structure and ground state.", "The crystal lies 40 meV per atom above another structure of this formula, one from the Materials Project in space group Pnma.", "The ground state's bands, in r²SCAN+rVV10, touch or overlap only slightly, and that functional can close a real gap."]}, "run_times": {"this_property": ["Drawing of randomly displaced supercells: 1 s on 4 vCPUs (AMD EPYC).", "r²SCAN+rVV10 single point, 76 runs: from 10 s (18 atoms, 36 k-points) to 50 s (30 atoms, 3×3×3 k-mesh) on 16 vCPUs, summing to 26 min.", "phono3py, harmonic phonons, after a fit of force constants to given forces (2 atoms, 9,261 q-points): 3 s on 16 vCPUs (AMD EPYC).", "phono3py, phonon Boltzmann transport by relaxation times with three-phonon scattering, after a fit of force constants to given forces (2 atoms, 9,261 q-points): 51 s on 16 vCPUs (AMD EPYC).", "Together these used 7.3 vCPU-hours."]}}